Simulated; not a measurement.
{"material": "amorphous SiO₂/largely crystalline HfO₂ with an oxide layer of 50% Ho and 50% W", "family": "dipole layers between amorphous silica and largely crystalline hafnia", "design": {"dopant": "W", "codopant": "Ho", "share": 50}, "added_cations_1e14_per_cm2": {"Ho": 3.63, "W": 3.63}, "method": "Learned potentials made this structure. NEP89 quenched the two films, and PET-MAD relaxed them, and then, with every mass set to 25 u, melted the middle of the stack at 5000 K, held it at 3200 K for 4.5 ps, cooled it to 1400 K in 9 ps and then to 100 K, and relaxed it. r²SCAN in our DFT code at 500 eV (PAW, Γ point, dipole correction) then relaxed it for up to 12 steps, towards 0.12 eV/Å. Atoms tagged 0 stayed where the potentials put them, and those tagged 2 moved as one body. The undoped stacks' and crystalline oxides' values were calculated beforehand in our DFT code, with the same PAW files. A threshold shift is the vacuum step of a blank, which is the same stack with a layer of HfO₂, less this stack's. The learned potential is poor for open 4f shells, so it melted Y in place of Ho, and only the DFT relaxation tells the two apart. There Ho is trivalent, with its 4f electrons held in the core, so their levels are left out of the gap.", "check_against_measurements": "This method missed its check: for six elements, differences between mean shifts were 0.32 V off, where 0.25 was allowed and predicting no change gives 0.44. That supports a large change's direction, and not its size. The other quantities are unchecked. No measured shift was compared for Ho. No measured shift was compared for W.", "limits": "There is no silicon channel, gate metal or fixed charge, and the layer was put at the interface by hand. The potentials have no explicit long-range electrostatics. PET-MAD's energies favour large dipoles more than r²SCAN's do, so it probably exaggerates differences between layers. The slab's free faces can set its gap. The melt's height is fixed by an assumed volume for each oxide, which the added thickness mostly repeats.", "note": "This is one small glass. Its step scatters from glass to glass by 0.6 to 1.2 V, depending on the layer, so only the mean of many is a prediction. A state's shares are as our DFT code divides it among the atoms, and another division would give other shares.", "caution": "Some of these results are doubtful; see the notes after them.", "zero_of_the_shifts": "The blank only adds HfO₂ to HfO₂, which should shift nothing, yet its vacuum step lies 0.26 ± 0.05 V from that of the stack with no layer, for an unknown cause. So the zero of these shifts is unsure by about that much, and those from the blank were mostly more negative than the measured ones. This layer's mean shift is negative from the blank and positive from the stack with no layer, so the calculation doesn't show which way it moves a threshold.", "threshold_shift_of_all_cells_V": {"mean": -0.226, "standard_error": 0.082, "cells": 126, "mean_from_the_stack_with_no_layer": 0.037}, "r2SCAN": {"vacuum_step_hafnia_less_silica_eV": -0.238, "slab_gap_eV": 3.02, "highest_filled_state_shares": {"O": 0.95, "Si": 0.0, "Hf": 0.05, "Ho": 0.0, "W": 0.0}, "lowest_empty_state_shares": {"O": 0.37, "Si": 0.0, "Hf": 0.03, "Ho": 0.03, "W": 0.57}, "threshold_shift_V": -0.713, "largest_force_left_eV_per_angstrom": 0.109, "dopants": {"Ho": {"effective_coordination_number": 5.0, "oxygen_bond_angstrom": 2.224, "share_of_its_oxygens_on_Si": 0.28, "share_of_its_oxygens_on_Hf": 0.28}, "W": {"effective_coordination_number": 4.44, "oxygen_bond_angstrom": 1.831, "share_of_its_oxygens_on_Si": 0.16, "share_of_its_oxygens_on_Hf": 0.37}}, "Si_O_Si_bridges": 44, "oxygens_on_one_Si": 8, "O_O_bonds": 0}, "structure_from_the_learned_potentials": {"cell_angstrom": [10.5, 10.5, 30.0], "elements": "O O O O Si O O Si O O O Si O O Si O O Si O O O O O O O O O O Si O Si O Si O O Si O Si O O O O Si O Si O O Si O O Si Si Si O O Si O O O O O Si Si O Si Si O Si Si Si O O O O O O O O O O Hf Hf Hf Hf Hf O Hf O O Hf Hf O O O O O O O O Hf O O O Hf Hf O Hf O O Hf Hf O Hf O O Hf O O O O O O Hf O O Hf Hf Hf O O Hf Hf Hf O Hf O O O O O O O O O Ho O O O O O O W Ho O W O O W W O O O O O O Ho O Ho O O", "tags": "01000010101100001000110010110110011101110110101010101000111111100011011021212121222121112212122222112212122111122221211112211211211122221111122111111111111111111111111111", "positions_angstrom": [[1.927, 1.31, 7.772], [8.925, 10.063, 12.607], [3.949, 4.829, 6.001], [0.362, 1.265, 5.651], [1.901, 1.433, 6.139], [4.692, 8.739, 5.517], [8.839, 6.437, 16.134], [2.369, 4.428, 6.131], [1.853, 1.398, 11.942], [0.579, 6.617, 7.575], [0.312, 3.588, 12.329], [7.359, 5.839, 11.192], [9.398, 4.539, 7.352], [5.057, 4.369, 8.202], [8.849, 8.543, 6.197], [2.846, 0.21, 5.625], [0.886, 9.519, 12.55], [0.757, 1.27, 8.889], [10.086, 7.746, 5.476], [2.122, 8.178, 5.996], [8.72, 5.098, 11.698], [2.267, 7.146, 10.182], [7.41, 8.107, 5.564], [7.438, 3.297, 8.577], [5.321, 2.5, 9.988], [5.612, 6.641, 6.811], [4.692, 8.022, 9.772], [3.035, 9.493, 11.21], [5.364, 5.053, 6.771], [9.958, 5.346, 14.078], [1.507, 2.897, 11.35], [6.166, 9.104, 7.635], [8.04, 3.655, 7.1], [2.778, 3.86, 11.397], [0.273, 5.298, 9.683], [8.741, 8.039, 9.394], [9.86, 1.13, 8.084], [10.133, 9.601, 13.588], [6.503, 6.318, 12.44], [0.843, 2.587, 9.864], [2.357, 2.89, 5.578], [8.139, 9.371, 10.091], [9.992, 6.741, 15.047], [6.804, 4.389, 6.29], [10.134, 5.077, 12.469], [1.598, 4.3, 7.587], [3.955, 7.14, 12.236], [5.981, 8.136, 6.327], [6.515, 9.189, 12.297], [1.528, 5.65, 5.376], [5.6, 1.112, 10.738], [9.491, 1.085, 6.497], [6.058, 3.738, 9.295], [8.904, 10.156, 6.045], [3.611, 9.394, 7.823], [0.962, 7.053, 6.058], [0.603, 6.272, 11.986], [10.22, 7.844, 10.022], [7.8, 6.806, 9.93], [0.958, 0.017, 9.933], [9.766, 8.104, 14.164], [7.724, 9.9, 11.564], [3.495, 7.95, 10.902], [8.875, 8.168, 7.771], [4.966, 9.235, 8.714], [0.256, 5.11, 8.09], [6.288, 4.761, 10.529], [0.753, 6.684, 10.428], [3.306, 9.262, 6.223], [1.669, 10.364, 11.408], [5.235, 0.012, 9.658], [8.444, 2.309, 6.277], [2.535, 6.608, 24.562], [2.46, 0.14, 20.957], [2.531, 1.359, 24.565], [4.245, 5.444, 19.034], [6.033, 9.048, 24.62], [7.28, 5.878, 18.407], [4.28, 1.398, 22.61], [3.695, 4.237, 14.439], [9.534, 5.237, 23.09], [4.283, 2.652, 24.194], [0.784, 7.9, 24.192], [2.351, 9.426, 19.256], [7.782, 7.901, 24.192], [4.451, 2.829, 18.871], [2.703, 4.009, 18.976], [7.822, 0.69, 18.942], [7.782, 1.401, 22.61], [0.783, 2.65, 24.193], [8.006, 1.891, 20.513], [2.534, 9.049, 24.624], [6.025, 2.718, 20.793], [0.785, 4.122, 22.804], [0.779, 1.4, 22.608], [2.534, 3.8, 24.622], [9.532, 6.605, 24.562], [7.78, 6.651, 22.607], [9.571, 1.662, 16.695], [4.28, 1.488, 20.433], [6.031, 6.608, 24.562], [9.533, 3.796, 24.615], [0.788, 0.347, 18.727], [2.536, 10.487, 23.095], [2.044, 6.772, 17.324], [6.033, 1.359, 24.565], [6.033, 5.237, 23.091], [9.524, 6.034, 20.764], [9.525, 0.334, 21.049], [0.627, 1.483, 20.546], [4.284, 6.711, 20.558], [7.783, 9.374, 22.804], [6.033, 10.488, 23.094], [9.534, 9.045, 24.616], [6.034, 3.799, 24.619], [5.965, 4.125, 19.282], [4.281, 6.649, 22.605], [3.01, 5.021, 16.805], [6.04, 10.334, 17.289], [2.681, 7.944, 20.588], [1.961, 10.413, 16.415], [4.283, 4.122, 22.805], [4.283, 7.899, 24.192], [8.107, 8.516, 19.541], [6.052, 3.619, 13.282], [7.784, 2.652, 24.193], [4.126, 10.224, 16.581], [7.714, 6.81, 20.283], [4.283, 9.372, 22.806], [0.96, 7.918, 18.789], [0.932, 6.608, 20.379], [6.504, 9.678, 19.188], [9.535, 10.487, 23.092], [0.787, 9.373, 22.806], [2.534, 5.237, 23.092], [7.783, 4.124, 22.803], [3.274, 8.396, 17.615], [6.102, 5.491, 20.925], [2.009, 2.87, 17.499], [5.942, 0.148, 20.887], [0.936, 6.856, 15.745], [9.534, 1.355, 24.565], [0.782, 6.648, 22.608], [6.045, 4.035, 17.08], [7.293, 1.888, 17.139], [8.385, 2.296, 13.123], [7.665, 3.187, 18.888], [4.535, 9.203, 15.037], [1.453, 2.904, 14.942], [4.04, 0.052, 18.906], [7.201, 0.975, 11.223], [0.236, 0.207, 16.866], [9.829, 2.716, 14.701], [5.072, 1.272, 12.272], [2.93, 3.315, 15.844], [6.574, 1.389, 14.905], [6.276, 6.278, 15.466], [6.628, 1.981, 13.26], [7.282, 5.328, 16.562], [1.251, 5.46, 18.721], [3.972, 1.819, 15.989], [2.414, 2.621, 20.41], [9.773, 2.858, 20.482], [9.857, 9.262, 16.93], [8.227, 3.889, 15.845], [5.586, 7.912, 13.702], [2.493, 5.375, 20.97], [4.354, 4.849, 12.446], [5.701, 7.931, 19.997], [10.325, 0.262, 14.717]]}, "structure_after_r2SCAN": {"cell_angstrom": [10.5, 10.5, 30.0], "elements": "O O O O Si O O Si O O O Si O O Si O O Si O O O O O O O O O O Si O Si O Si O O Si O Si O O O O Si O Si O O Si O O Si Si Si O O Si O O O O O Si Si O Si Si O Si Si Si O O O O O O O O O O Hf Hf Hf Hf Hf O Hf O O Hf Hf O O O O O O O O Hf O O O Hf Hf O Hf O O Hf Hf O Hf O O Hf O O O O O O Hf O O Hf Hf Hf O O Hf Hf Hf O Hf O O O O O O O O O Ho O O O O O O W Ho O W O O W W O O O O O O Ho O Ho O O", "tags": "01000010101100001000110010110110011101110110101010101000111111100011011021212121222121112212122222112212122111122221211112211211211122221111122111111111111111111111111111", "positions_angstrom": [[1.927, 1.31, 7.772], [9.098, 10.208, 12.311], [3.949, 4.829, 6.001], [0.362, 1.265, 5.651], [1.901, 1.433, 6.139], [4.692, 8.739, 5.517], [8.678, 6.543, 15.883], [2.369, 4.428, 6.131], [1.852, 1.42, 11.889], [0.579, 6.617, 7.575], [0.25, 3.619, 12.212], [7.321, 5.887, 11.121], [9.398, 4.539, 7.352], [5.057, 4.369, 8.202], [8.849, 8.543, 6.197], [2.846, 0.21, 5.625], [0.981, 9.447, 12.46], [0.757, 1.27, 8.889], [10.086, 7.746, 5.476], [2.122, 8.178, 5.996], [8.695, 5.163, 11.61], [2.232, 7.238, 10.1], [7.41, 8.107, 5.564], [7.438, 3.297, 8.577], [5.26, 2.52, 9.926], [5.612, 6.641, 6.811], [4.707, 8.014, 9.754], [3.1, 9.556, 11.124], [5.364, 5.053, 6.771], [9.896, 5.363, 13.956], [1.485, 2.918, 11.305], [6.166, 9.104, 7.635], [8.04, 3.655, 7.1], [2.737, 3.902, 11.309], [0.27, 5.335, 9.672], [8.693, 8.063, 9.375], [9.86, 1.13, 8.084], [10.143, 9.576, 13.373], [6.466, 6.435, 12.325], [0.816, 2.599, 9.825], [2.357, 2.89, 5.578], [8.043, 9.402, 10.001], [9.857, 6.828, 14.833], [6.804, 4.389, 6.29], [10.12, 5.118, 12.346], [1.598, 4.3, 7.587], [3.906, 7.171, 12.17], [5.981, 8.136, 6.327], [6.619, 9.379, 12.355], [1.528, 5.65, 5.376], [5.567, 1.141, 10.664], [9.491, 1.085, 6.497], [6.054, 3.74, 9.284], [8.904, 10.156, 6.045], [3.611, 9.394, 7.823], [0.962, 7.053, 6.058], [0.625, 6.309, 11.94], [10.154, 7.879, 10.043], [7.747, 6.82, 9.837], [0.973, 0.009, 9.9], [9.579, 8.109, 13.847], [7.758, 10.027, 11.467], [3.476, 7.99, 10.846], [8.875, 8.168, 7.771], [4.966, 9.235, 8.714], [0.256, 5.11, 8.09], [6.282, 4.767, 10.498], [0.736, 6.745, 10.387], [3.306, 9.262, 6.223], [1.712, 10.383, 11.36], [5.231, 0.031, 9.603], [8.444, 2.309, 6.277], [2.237, 6.836, 24.169], [2.166, 0.351, 20.549], [2.233, 1.586, 24.172], [3.94, 5.696, 18.654], [5.735, 9.276, 24.227], [7.01, 6.101, 18.085], [3.982, 1.626, 22.217], [3.562, 4.236, 14.232], [9.236, 5.465, 22.697], [3.985, 2.879, 23.802], [0.486, 8.128, 23.799], [2.064, 9.67, 18.817], [7.484, 8.129, 23.799], [4.152, 3.06, 18.494], [2.412, 4.221, 18.652], [7.552, 0.934, 18.614], [7.484, 1.629, 22.217], [0.485, 2.878, 23.8], [7.745, 2.15, 20.169], [2.236, 9.276, 24.231], [5.723, 2.941, 20.416], [0.487, 4.35, 22.411], [0.481, 1.627, 22.215], [2.236, 4.027, 24.229], [9.234, 6.833, 24.169], [7.482, 6.878, 22.214], [9.317, 1.72, 16.348], [3.991, 1.686, 20.05], [5.733, 6.835, 24.169], [9.235, 4.024, 24.222], [0.407, 0.527, 18.429], [2.238, 10.715, 22.702], [1.953, 6.908, 17.019], [5.735, 1.586, 24.172], [5.735, 5.465, 22.698], [9.248, 6.223, 20.398], [9.219, 0.588, 20.669], [0.343, 1.702, 20.171], [3.982, 6.993, 20.165], [7.485, 9.601, 22.411], [5.735, 10.715, 22.702], [9.236, 9.273, 24.223], [5.736, 4.027, 24.226], [5.657, 4.343, 18.937], [3.983, 6.876, 22.212], [2.762, 5.082, 16.486], [5.849, 10.366, 16.975], [2.366, 8.186, 20.211], [1.73, 10.252, 16.467], [3.985, 4.349, 22.412], [3.985, 8.127, 23.799], [7.915, 8.708, 19.244], [6.0, 3.681, 13.104], [7.486, 2.879, 23.8], [3.942, 10.248, 16.317], [7.436, 7.024, 19.989], [3.985, 9.599, 22.413], [0.763, 8.096, 18.34], [0.647, 6.831, 19.973], [6.315, 9.855, 18.883], [9.237, 10.714, 22.7], [0.489, 9.601, 22.413], [2.236, 5.464, 22.699], [7.485, 4.351, 22.41], [3.249, 8.442, 17.42], [5.79, 5.704, 20.548], [1.695, 2.995, 17.201], [5.659, 0.365, 20.522], [0.812, 7.052, 15.454], [9.235, 1.582, 24.172], [0.484, 6.876, 22.215], [5.791, 4.23, 16.711], [7.097, 2.084, 16.856], [8.299, 2.249, 13.126], [7.387, 3.447, 18.542], [4.263, 9.256, 14.725], [1.301, 2.871, 14.633], [3.773, 0.283, 18.53], [7.175, 1.071, 11.11], [-0.066, 0.216, 16.568], [9.664, 3.017, 14.592], [5.008, 1.269, 12.178], [2.712, 3.325, 15.607], [6.3, 1.472, 14.787], [6.099, 6.491, 15.202], [6.52, 2.021, 13.156], [7.063, 5.5, 16.311], [0.973, 5.651, 18.339], [3.711, 1.812, 15.765], [2.136, 2.835, 20.071], [9.512, 3.102, 20.084], [9.432, 9.364, 16.726], [8.036, 4.026, 15.656], [5.526, 8.025, 13.574], [2.201, 5.605, 20.573], [4.285, 4.913, 12.368], [5.488, 8.152, 19.718], [10.363, 0.144, 14.562]]}, "notes_on_the_results": {"known_limit": "Where our DFT code holds a lanthanide's 4f shell in the core, it uses pslibrary's PAW files with an added f projector. That projector was set by agreement with VASP, so a repeat in VASP isn't wholly independent. "}, "run_times": ["melt and quench of 2 cells with the learned potential PET-MAD, 64 runs (170 atoms): 2,266 to 6,085 s each on 4 vCPUs (AMD EPYC, Intel Xeon).", "r²SCAN relaxation in our DFT code, 127 runs (170 atoms): 151 to 2,371 s each on 16 vCPUs (AMD EPYC, Intel Xeon).", "HSE06 single point in our DFT code, 4 runs (170 atoms): 523 to 592 s each on 16 vCPUs (AMD EPYC)."]}